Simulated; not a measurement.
{"formula": "Cs2RbKF4", "space_group": "P2/m", "property": "orbital make-up of the electronic states", "method": {"name": "r²SCAN, with Löwdin's projections of the states", "program": "our DFT code", "known_error": "In our tests on 61 crystals, our DFT code and VASP agreed within 0.05 eV on a centre and 1 point on a share nine times in ten, but another choice of orbitals often changes a share by 10 to 60% of itself, and typically moves a centre by 0.1 eV, or by 0.3 for an early metal's d and 0.7 for a metal's p."}, "notes": ["Our DFT code projects the states on free atoms' orbitals, made orthogonal by Löwdin's method, and our own script averages over energy, so counts and shares are approximate.", "A shell's centre is the mean energy of the middle 80% of its filled states, over all its element's atoms, and its marks are the means around their 10% and 90% points. Its count includes its share of the bonds, so a formally empty shell has one too.", "What a shell has below the lowest energy that is counted, as in the 2s bands of N, O and F, is left out, so its count can be short.", "Energies are from the valence-band top, and states are counted down to −12 eV, or −17 for Cs 5p, Rb 4p and K 3p. A shell may have gaps between its marks, so its centre is a mean and needn't be a level. Weight in a distant band can pull a mark far out, and the centre too.", "The shares of the highest filled and the lowest empty state are means over any states that are degenerate with them. Those within 0.3 eV can differ, since a flatter band nearby can outweigh that state.", "The empty d shell of Cs isn't projected on, so the other atoms' shares take in part of that weight.", "These states are calculated without spin–orbit coupling, which would split Cs 5p and Rb 4p.", "The remaining notes are on the crystal's structure and ground state.", "The gap of a halide in r²SCAN is typically 25 to 35% too narrow, by our tests."], "caution": "Some of these results are doubtful; see the notes after them.", "values": {"filled_shells": {"Cs 5p": {"electrons_per_atom": 5.9, "centre_eV": -5.38, "lower_mark_eV": -5.9, "upper_mark_eV": -4.5}, "Rb 4p": {"electrons_per_atom": 6.0, "centre_eV": -7.46, "lower_mark_eV": -7.6, "upper_mark_eV": -7.3}, "K 3p": {"electrons_per_atom": 6.0, "centre_eV": -10.22, "lower_mark_eV": -10.3, "upper_mark_eV": -10.2}, "F 2p": {"electrons_per_atom": 5.8, "centre_eV": -0.44, "lower_mark_eV": -0.7, "upper_mark_eV": -0.2}}, "shares_within_0.3_eV_of_the_valence_band_top_percent": {"F 2p": 94, "the rest": 6}, "shares_within_0.3_eV_of_the_conduction_band_bottom_percent": {"F 2p": 1, "the rest": 99}, "shares_of_the_highest_filled_state_percent": {"F 2p": 92, "the rest": 8}, "shares_of_the_lowest_empty_state_percent": {"the rest": 100}}, "structure": {"cell": {"a": 7.029, "b": 4.058, "c": 7.059, "beta": 109.35}, "sites": [["Cs", "1a", 0, 0, 0], ["Cs", "1e", 0.5, 0.5, 0], ["Rb", "1f", 0, 0.5, 0.5], ["K", "1g", 0.5, 0, 0.5], ["F", "2m", 0.2495, 0, 0.7275], ["F", "2n", 0.2645, 0.5, 0.2752]], "relaxed_in": "r²SCAN", "starting_structure": "a calculated one from the Alexandria database"}, "ground_state": {"method": "r²SCAN", "program": "our DFT code", "energy_above_hull_meV_per_atom": 17, "magnetic_order": "none"}, "notes_on_the_results": {"notes": ["The highest energy at which Cs 5p holds most of the states is −4.78 eV, and the next band begins 3.90 eV above that. The highest energy at which Rb 4p holds most of the states is −7.23 eV, and the next band begins 1.00 eV above that. The highest energy at which K 3p holds most of the states is −10.13 eV, and the next band begins 2.50 eV above that.", "The rest of the states lies in shells that aren't named, such as most elements' outer s, or in no orbital, as between the atoms. At the conduction-band bottom it is so large that the named shells are a poor description. Most metals' empty p shells aren't projected on, so their neighbours' counts and shares take in part of that weight."]}, "run_times": {"this_property": ["Our DFT code, r²SCAN single point with density of states (8 atoms, 96 k-points, 1,134-point k-mesh for the density of states): 33 s on 16 vCPUs (Intel Xeon)."]}}